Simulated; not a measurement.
{"material": "amorphous Zr₆₄Y₃₆ oxide", "nominal_atomic_percent": {"O": 64.54, "Y": 12.77, "Zr": 22.7}, "how_its_cells_were_made": "The learned potential PET-MAD-S 1.6 cooled 6 melts of about 100 atoms (starting temperature 3800 to 4500 K) at 92 to 290 K/ps, with its pressure corrected to DFT's, to 45% of their starting temperature, and then to 300 K in a few ps. VASP, in r²SCAN+rVV10 without spin, then relaxed each glass's atoms and volume at 0 K. Springs kept the hot anions from pairing. So fast a quench leaves more disorder than a real glass has, and the composition may really crystallise or unmix.", "cell": "Number 4 of 6. One cell's values scatter about the glass's.", "atoms_in_the_cell": {"O": 64, "Y": 12, "Zr": 23}, "structure": {"method": "A learned potential's quench, last relaxed in r²SCAN+rVV10 by our DFT code.", "cubic_cell_side_angstrom": 10.757, "positions_angstrom": {"O": [[10.16, 0.11, 6.26], [0.6, 4.04, 1.33], [0.55, 1.08, 0.77], [2.39, 5.7, 0.6], [5.56, 2.89, 7.74], [6.99, 8.13, 0.74], [6.88, 9.83, 8.7], [5.18, 9.83, 10.66], [4.27, 9.66, 7.12], [10.71, 0.5, 3.64], [3.19, 8.79, 9.51], [1.13, 7.62, 8.19], [8.18, 2.17, 6.59], [6.52, 7.15, 8.36], [9.31, 0.54, 8.53], [4.75, 6.81, 10.6], [3.32, 10.46, 1.96], [3.64, 4.29, 3.03], [9.13, 8.4, 7.36], [4.24, 0.81, 4.68], [3.21, 7.11, 2.5], [6.83, 8.95, 6.33], [9.22, 9.2, 10.3], [1.28, 10.34, 8.98], [8.21, 4.96, 3.65], [9.23, 7.21, 4.86], [1.04, 5.9, 3.77], [8.95, 9.16, 2.78], [8.64, 0.35, 1.04], [1.44, 8.88, 5.67], [3.61, 2.24, 0.45], [2.05, 2.1, 3.25], [3.35, 3.17, 6.36], [2.2, 0.49, 6.66], [0.5, 5.34, 9.51], [4.0, 1.25, 8.92], [6.45, 5.19, 6.41], [8.97, 3.76, 9.0], [5.71, 6.32, 2.54], [8.83, 6.45, 9.7], [6.22, 9.71, 3.18], [9.95, 6.45, 1.76], [6.43, 1.51, 2.1], [0.87, 5.21, 6.23], [6.67, 7.11, 4.69], [6.0, 3.46, 3.83], [0.58, 2.6, 9.08], [0.87, 7.93, 0.12], [7.73, 5.31, 1.01], [3.89, 5.63, 5.3], [6.31, 4.53, 9.28], [6.09, 0.61, 6.47], [8.67, 2.12, 3.32], [0.98, 8.68, 2.96], [5.53, 3.84, 1.01], [6.96, 1.55, 10.02], [9.1, 3.19, 1.12], [9.04, 5.08, 6.68], [10.63, 3.44, 4.17], [3.18, 4.72, 9.14], [8.18, 10.75, 4.92], [3.9, 8.92, 4.31], [3.72, 7.11, 7.8], [0.17, 2.65, 6.53]], "Y": [[4.38, 4.93, 7.39], [7.92, 7.14, 2.69], [9.27, 1.84, 10.19], [2.13, 3.88, 4.71], [2.3, 10.62, 3.97], [4.74, 8.69, 1.91], [4.37, 2.14, 2.65], [10.5, 9.74, 1.27], [1.96, 3.54, 10.48], [2.57, 7.26, 4.72], [10.14, 9.21, 4.73], [3.0, 0.1, 10.57]], "Zr": [[9.69, 5.04, 0.34], [9.59, 1.79, 5.15], [2.48, 6.75, 9.51], [5.1, 8.64, 8.68], [5.48, 9.87, 5.09], [5.67, 5.34, 4.41], [10.71, 4.31, 7.8], [2.28, 9.25, 7.52], [10.01, 5.36, 4.74], [0.13, 2.3, 2.38], [7.65, 7.13, 6.46], [4.22, 5.42, 1.51], [6.76, 6.32, 10.26], [4.23, 1.42, 6.87], [10.06, 7.91, 9.1], [7.25, 10.04, 10.6], [0.49, 1.0, 7.75], [1.22, 6.9, 1.9], [7.81, 0.24, 2.92], [7.95, 10.65, 7.08], [7.36, 3.52, 2.29], [5.36, 2.64, 9.9], [7.46, 3.77, 7.59]]}}, "density": {"method": "The volume that VASP's r²SCAN+rVV10 gave after the learned potential's quench.", "known_error": "It was 4% from the measured density (root mean square) in 45 oxide glasses and dense films.", "g_per_cm3": 5.59}, "thermal_conductivity": {"method": "Calculated by the harmonic theory of Allen and Feldman, in r²SCAN+rVV10 without spin, by our plane-wave PAW DFT code. That relaxed the cell's atoms again at its volume, to 0.003 eV/Å, and found its force constants by perturbation theory, at 500 eV and Γ. They were interpolated to 4×4×4 wavevectors, with the long-ranged forces of the Born charges. A mode's diffusivity sums its couplings to the others by the heat flux, and we gave that sum's delta function a Gaussian's standard deviation of 1.1 meV, which is four spacings of the lower half of the modes. The modes have Bose–Einstein statistics, and the structure is frozen at every temperature. Anharmonicity, the long free paths of sound waves, any electrons' heat and a film's interfaces are left out.", "known_error": "It usually reads low, and it failed its check on films. For about 55 bulk oxide glasses at room temperature, it gave a median 0.8 of the measured value, and 0.65 to 1.1 for eight in ten. About a quarter of those were measured as diffusivities, which we multiplied by our own heat capacities. For 19 oxide and nitride films the median was 0.8 too, but that range was 0.5 to 1.6, and it predicted the changes between one laboratory's films no better than assuming none. In–Zn and In–Ga–Zn oxides read 0.45 to 0.75, and no oxide of Hf or Zr could be checked. Other temperatures are nearly unchecked, and the cold values can be much lower still, as Si₃N₄'s was at 100 K.", "cautions": ["Some of these results are doubtful; see the notes after them."], "at_300_k_w_per_m_k": 1.07, "along_x_y_and_z_at_300_k_w_per_m_k": [1.13, 0.979, 1.08], "by_temperature_w_per_m_k": {"100 K": 0.535, "150 K": 0.75, "200 K": 0.897, "250 K": 0.997, "300 K": 1.07, "400 K": 1.15, "500 K": 1.19, "600 K": 1.22}, "notes_on_the_results": {"cautions": ["In this cell, the Bragg reflections are near or over our limit for a glass, so there may be some crystalline order.", "In this cell, some interpolated modes away from Γ are imaginary, and are left out."]}}, "dielectric_response": {"method": "Perturbation theory in r²SCAN+rVV10 by our DFT code, on a shifted 2×2×2 mesh, with the ions' part from the harmonic modes at Γ. One soft mode can dominate that part in a cell.", "known_error": "These weren't themselves checked against measurements. In 356 oxide cells both constants were a median 2% above those of a method in VASP, whose static constant erred by about 25% against measured oxides. That one was 1.6 to 1.8 times too high for five of nine films with much La or Zr, and only 0.4 to 0.6 of the four highest measured constants, those of Nb₂O₅, SrTa₂O₆, LaLuO₃ and a bismuth borate.", "electronic_dielectric_constant": 4.6, "static_dielectric_constant": 30.8, "mean_born_charges_e": {"O": -2.56, "Y": 3.94, "Zr": 5.06}}, "notes_on_the_results": {"remarks": ["4 of the 6 melts showed Bragg peaks at first, and ended amorphous only when cooled again, faster."]}, "run_times": ["r²SCAN+rVV10 relaxation, perturbation theory with a field and Allen–Feldman sums in our DFT code (99 atoms): 529 s on 16 vCPUs (AMD EPYC)."]}